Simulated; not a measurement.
{"formula": "Li2W2O7", "space_group": "P-1", "property": "point defect", "of": {"defect": "interstitial H"}, "method": {"name": "HSE06 supercell at one k-point, with the atoms held where r²SCAN left them after a search in PBEsol, and corrected for its size", "program": "VASP 6.6.1, with our DFT code for the band gap and the permittivities, and pydefect 0.10.1 for the correction"}, "notes": ["Charges from +1 to −1 were calculated, in a supercell of 88 atoms whose images lie 9.6 Å apart. There, at one mean-value k-point, away from Γ, VASP relaxed eleven defect structures with PBEsol, and then, with r²SCAN, the best at each charge that the defect held. A relaxation stops, often at its first step in the second functional, once it is predicted to gain under 4 meV more in the first or 8 meV in the second, and that gain is counted. One that runs out of steps may have up to 50 meV left. The size correction (after Kumagai and Oba) uses a static permittivity of 5.9 to 11.6 by axis.", "Only its likeliest places were calculated, so a lower one may have been missed. Only the nearest neighbours are listed, so longer bonds may be left out.", "The remaining notes are on the crystal's structure and ground state.", "In a wide-gap oxide of Ti, V, Nb, Ta, Mo or W, the gap in r²SCAN is typically 0 to 15% below the measured edge of absorption, by our tests."], "caution": "Some of these results are doubtful; see the notes after them.", "values": {"host_band_gap_eV": 5.11, "stable_charges": [1, 0, -1], "transition_levels": [{"charges": "+1/0", "above_valence_band_eV": 3.57, "below_conduction_band_eV": 1.54}, {"charges": "0/-1", "above_valence_band_eV": 4.79, "below_conduction_band_eV": 0.32}]}, "structure": {"cell": {"a": 5.06, "b": 7.049, "c": 8.33, "alpha": 69.66, "beta": 77.44, "gamma": 84.82}, "sites": [["Li", "2i", 0.3093, 0.2394, 0.4046], ["Li", "2i", 0.1409, 0.5024, 0.7666], ["W", "2i", 0.1873, 0.9507, 0.8354], ["W", "2i", 0.3017, 0.7466, 0.3221], ["O", "2i", 0.0497, 0.1063, 0.6323], ["O", "2i", 0.0799, 0.7118, 0.8679], ["O", "2i", 0.1801, 0.9144, 0.0749], ["O", "2i", 0.1789, 0.5217, 0.3201], ["O", "2i", 0.3553, 0.6868, 0.5362], ["O", "2i", 0.3529, 0.2522, 0.7999], ["O", "2i", 0.4607, 0.0623, 0.266]], "relaxed_in": "r²SCAN", "starting_structure": "a calculated one from the Materials Project"}, "ground_state": {"method": "r²SCAN", "program": "our DFT code", "energy_above_hull_meV_per_atom": 0, "magnetic_order": "none"}, "notes_on_the_results": {"notes": ["VASP then ran HSE06 on four of the defect's structures and on the perfect cell, with the atoms held. Those are the states that were stable in r²SCAN or might become so, and the hybrid hasn't tested any other charge. The valence-band top is the perfect cell's highest level, moved by r²SCAN's step from its k-point to the true top, and the gap of 5.1 eV is HSE06's by our DFT code. These values leave out spin–orbit coupling, which narrows the ground state's gap by 0.03 eV.", "As the Fermi level rises through the gap, the defect's charge goes from +1 to 0, then −1. (+1/0) lies 3.57 eV above the valence-band top and 1.54 eV below the conduction-band bottom. (0/−1) lies 4.79 eV above the valence-band top and 0.32 eV below the conduction-band bottom.", "Counting from the valence-band top, the study from r²SCAN's energies, in the same gap, has (+1/0) at 3.75 eV; (0/−1) at 4.70 eV.", "At a charge of +1, it has 1 O at 1.01 Å. At a charge of 0, with one unpaired electron and 83% of the atoms' spin on one W, it has 1 O at 0.99 Å. At a charge of −1, it has 1 O at 0.99 Å.", "In r²SCAN the lowest state at a charge of −1 came from the proton's own structure, and lies 0.01 eV below the best from the other starting structures. From +1 to that state the H stays bonded to O, and the highest filled orbital then has its largest share, 34%, on one W.", "In the study in r²SCAN, the last electron at a charge of −1 is bound hardly more deeply, if at all, than one that traps itself in the perfect crystal, which gains 0.77 eV with its self-interaction avoided. So it may belong or pass to the host, and that charge may not be stable. In such a compound of W, HSE06's gap may be too wide as well as too narrow, and the levels' depths err with it.", "The remaining notes are on the crystal's structure and ground state.", "The crystal's relaxation moved far from the starting structure."], "on_the_method": {"known_error": "This sort of defect wasn't checked systematically, but donors' levels deeper than 0.1 eV were 0.3 eV from measured ones on average, and anion vacancies' 0.5 eV."}}, "run_times": {"this_property": ["Our DFT code, r²SCAN single point (22 atoms, 45 k-points): 18 s on 4 vCPUs (AMD EPYC).", "Our DFT code, HSE06 single point with band energies (22 atoms, 24 k-points, bands at 4 k-points): 87 s on 16 vCPUs (AMD EPYC).", "Our DFT code, r²SCAN single point with band energies (22 atoms, 72 k-points, bands at 4 k-points): 10 s on 16 vCPUs (AMD EPYC).", "Our DFT code, r²SCAN DFPT Γ-point phonons, permittivity and Born charges with their ground state (22 atoms, 45 k-points, further k-points of its own for the field's response): 45 s on 16 vCPUs (AMD EPYC).", "pydefect, finite-size charge corrections, 15 runs: 2 to 4 s each on 4 vCPUs (AMD EPYC), summing to 38 s.", "Its runs, timed or not, include those on the perfect crystal, and the semilocal search for the defect's structures."]}}